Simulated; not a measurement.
{"formula": "NiMn(PO4)2", "space_group": "P2_1/m", "property": "relaxed structure and formation energy", "method": {"name": "r²SCAN+U (U = 2.4 eV on Ni and 1.7 eV on Mn)", "program": "dft", "known_error": "On oxides and halides with a U in our tests, it missed measured formation enthalpies by 0.03 eV per atom and volumes by 1% on average. Its competing phases and elements may have used any of our builds. Put on one zero, their energies agreed within 0.13 meV per atom in nine of ten, but about one magnetic run in fifty ended in another state."}, "notes": ["A learned potential took the relaxation's first steps, and DFT finished it. No distortion of lower symmetry was looked for, except any that an order of spins or orbitals brings, so the crystal may be unstable against one.", "The hull is built from a list of measured and predicted phases of these elements, in the same method. Most of those were relaxed by a learned potential and then loosely by DFT, which in a few left the potential's cell as it was.", "The energies of the metals with a U, and of O₂, F₂ and Cl₂, each have a shift that is fitted to measured formation enthalpies.", "A label such as P1 counts that element's sites, in the structure's order.", "The formation energy is relative to Ni's fitted energy, Mn's fitted energy, black P (measured enthalpies usually start from red P or else from white P, which lies higher) and O₂'s fitted energy.", "In our tests on oxides, the gap in r²SCAN with a U missed measured ones by 0.5 eV on average, and was about as often too wide as too narrow.", "r²SCAN+U can choose the wrong magnetic order, or give one to a crystal that really has none."], "structure": {"cell": {"a": 4.678, "b": 5.632, "c": 9.691, "beta": 90.4}, "sites": [["Ni", "2e", 0.0553, 0.25, 0.234], ["Mn", "2e", 0.4525, 0.25, 0.7243], ["P", "2e", 0.5981, 0.25, 0.4163], ["P", "2e", 0.8827, 0.25, 0.9061], ["O", "2e", 0.2013, 0.25, 0.8738], ["O", "2e", 0.2806, 0.25, 0.4031], ["O", "2e", 0.6882, 0.25, 0.5697], ["O", "2e", 0.8382, 0.25, 0.0581], ["O", "4f", 0.2826, 0.5441, 0.1712], ["O", "4f", 0.2543, 0.535, 0.6596]], "relaxed_in": "r²SCAN+U (U = 2.4 eV on Ni and 1.7 eV on Mn)", "before_relaxation": {"source": "a calculated one from the Materials Project", "space_group": "P2_1/m", "cell": {"a": 4.768, "b": 5.765, "c": 9.867, "beta": 90.62}, "sites": [["Ni", "2e", 0.0435, 0.25, 0.2335], ["Mn", "2e", 0.4623, 0.25, 0.7227], ["P", "2e", 0.586, 0.25, 0.4127], ["P", "2e", 0.9006, 0.25, 0.9031], ["O", "2e", 0.2175, 0.25, 0.8749], ["O", "2e", 0.2716, 0.25, 0.4006], ["O", "2e", 0.683, 0.25, 0.5636], ["O", "2e", 0.8502, 0.25, 0.0533], ["O", "4f", 0.2613, 0.5469, 0.1738], ["O", "4f", 0.2668, 0.5396, 0.663]]}}, "values": {"formation_energy_eV_per_atom": -2.084, "energy_above_hull_meV_per_atom": 48, "band_gap_eV": 1.05, "gap_is_direct": false, "least_direct_gap_eV": 1.11, "density_g_per_cm3": 3.95, "volume_Å3_per_atom": 10.64, "magnetic_order": "antiferromagnetic", "kind_of_order_is_decided_in_this_method": true, "net_moment_μB_per_formula_unit": 0.0, "dimensions_of_bonding": 3, "is_polar": false, "nearest_neighbours_Å": {"P–O": 1.49, "Mn–O": 1.87, "Ni–O": 1.94}, "neighbours": {"Ni": "6 O at 1.94 to 2.16 Å [NiO₆ octahedron, uneven bonds, angles 68 to 107°]", "Mn": "6 O (2 at 1.87, 2 at 1.95 and 2 at 1.97 Å) [MnO₆ octahedron, angles 72 to 110°]", "P1 and P2": "4 O at 1.49 to 1.58 Å", "O1 and O3": "1 P at 1.53 to 1.54 Å and 1 Mn at 1.87 Å (P–O–Mn 128 to 141°)", "O2 and O4": "1 P at 1.49 Å and 1 Ni at 1.94 to 1.98 Å (P–O–Ni 127 to 141°)", "O5 and O6": "1 P at 1.58 Å, 1 Mn at 1.95 to 1.97 Å and 1 Ni at 2.06 to 2.16 Å"}, "shortest_distances_of_other_pairs_Å": {"Ni–Mn": 3.66}, "lowest_mixture_of_other_formulas": [{"formula": "MnPO4", "space_group": "P2_1/c", "share_of_atoms": 0.5, "formation_energy_eV_per_atom": -2.34, "structure_is_by_analogy": true}, {"formula": "Ni2P2O7", "space_group": "P2_1/c", "share_of_atoms": 0.458, "formation_energy_eV_per_atom": -2.1, "structure_is_from": "the Materials Project"}, {"formula": "O2", "share_of_atoms": 0.042}], "energy_above_that_mixture_meV_per_atom": 48}, "notes_on_the_results": {"notes": ["Through its 6 O, Ni shares an edge with 1 P, and corners with 4 Mn and 4 P. Through its 6 O, Mn shares an edge with 1 P, and corners with 4 Ni and 4 P. Through its 4 O, P1 shares an edge with 1 Ni, and corners with 1 Ni and 3 Mn. Through its 4 O, P2 shares an edge with 1 Mn, and corners with 3 Ni and 1 Mn.", "No other structure of this formula was found to lie lower.", "Occupations of the d shells' natural orbitals, out of 1 for each spin, with U = 1.7 eV on Mn and 2.4 eV on Ni: Ni, majority 1.00 × 3, 0.99, 0.98 and minority 1.00, 0.99 × 2, 0.14, 0.10; Mn, majority 0.99 × 3, 0.55, 0.46 and minority 0.29, 0.26, 0.13, 0.11 × 2.", "The band gap is indirect, from Γ to the zone-boundary point k = (0, 0.5, 0). The least direct gap lies at the zone-boundary point k = (0, 0.5, 0.5). Here k is in the reciprocal axes of the conventional cell."]}, "run_times": {"relaxation_and_ground_state": ["The learned potential PET-OMat, first guess at the structure, which DFT may not use (24 atoms): 8 s on 4 vCPUs (Intel Xeon).", "r²SCAN+U single point, 2 runs (24 atoms): 25 s (48 k-points, light settings) and 45 s (36 k-points, spin-polarised) on 4 vCPUs (Intel Xeon).", "r²SCAN+U single point, 32 runs (spin-polarised): from 7 s (24 atoms, 48 k-points, light settings) to 41 s (24 atoms, 150 k-points) on 16 vCPUs, summing to 9.2 min.", "r²SCAN+U relaxation, 3 runs (24 atoms, spin-polarised): from 15 s (40 k-points, 6 steps) to 31 s (72 k-points, 7 steps) on 16 vCPUs, summing to 76 s.", "r²SCAN+U single point with band energies, 2 runs (24 atoms, 150 k-points, spin-polarised): 69 s (bands at 50 k-points) and 88 s (bands at 103 k-points) on 16 vCPUs (Intel Xeon).", "Together these used 3.6 vCPU-hours."]}}